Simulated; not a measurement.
{"title": "Be dissolved in CoSi₂", "series": ["Be in silicides, between the sites", "Be in silicides, on a metal's site", "Be in silicides, on a non-metal's site", "Guests in CoSi₂, between the sites", "Guests in CoSi₂, on the Co site", "Guests in CoSi₂, on the Si site"], "method": "Plane-wave PAW DFT in our DFT code, in a neutral periodic cell of the ideal crystal, of fixed size, at 0 K, with no zero-point energy or spin–orbit coupling. The learned potential PET-OMat-S 1.0 proposed starting structures, and gives none of the values. r²SCAN relaxed them with quicker settings: a 2×2×2 k-mesh, a smearing of 0.2 eV, coarser grids, larger cores for a host's late metals, and plane waves that fade out around 390 eV. r²SCAN's energies are single points at those structures, on a 5×5×5 mesh (interpolated from a coarser one) with that cutoff at 510 eV and a search for lower electronic and magnetic states, and are extrapolated from a smearing of 0.1 eV to none. PBEsol, RPBE and optB86b-vdW gave single points on the coarse mesh, with spin only where r²SCAN has moments and with those structures stretched to each one's own lattice, and take r²SCAN's correction for the mesh.", "definitions": "A solution energy is that of putting one guest atom in the crystal, and is positive where that costs energy. The guest comes from hexagonal close-packed Be. A removed host atom goes to a reservoir at either of two limits. Each is where the host meets that pure element (hexagonal close-packed Co; diamond-cubic Si) or, if that comes first, where the other element's vacancies cost nothing. Each method has its own limits, which are named as in r²SCAN. These are outer bounds, which ignore antisites, the host's other compounds and any that the guest would form. A relaxation volume is by how much the defect would swell a free crystal, from the cell's pressure. The strain energy is roughly what that swelling would take off the solution energy, and hasn't been taken off. A route's highest saddle includes the making of any vacancy, and so is its activation energy in equilibrium, along its easiest direction. Routes and sites that aren't listed aren't compared, and may be lower.", "known_errors": "These solution energies haven't been checked against measurements. Interstitials' barriers in compounds haven't been checked against measurements. In compounds, activation energies were on average 51% off the measured ones, and 9 of 10 were too high. That misses our mark for the values. In tests, a final mesh 1.6 times as dense moved 9 solution energies by 0.03 eV on average (0.9% of their size, and 0.06 eV at most). Cells of twice the size moved 15 solution energies by 0.05 eV on average (1.4% of their size, and 0.19 eV at most). VASP in our DFT code's place moved 9 solution energies by 0.01 eV on average (0.3% of their size, and 0.03 eV at most).", "doubts": ["Some of these results are doubtful; see the notes after them."], "host": {"name": "CoSi₂", "structure": "fluorite", "space_group": "Fm-3m (225)", "r²SCAN lattice constants, Å": [5.316, 5.316, 5.316], "r²SCAN bulk modulus, GPa": 197, "supercell": "192 sites, at least 15.04 Å from their images", "formation energy, eV per atom": {"r²SCAN": -0.41, "PBEsol": -0.58, "RPBE": -0.41, "optB86b-vdW": -0.45}, "r²SCAN mean Bader charges, e": {"Co": -1.16, "Si": 0.58}, "r²SCAN chemical potentials, in eV from the pure elements'": {"Co-rich": {"Co": 0.0, "Si": -0.62}, "Si-rich": {"Co": -1.23, "Si": 0.0}}}, "sites": {"on the Co site": {"solution energy, eV": {"against pure Co": {"r²SCAN": 1.23, "PBEsol": 1.51, "RPBE": 1.31, "optB86b-vdW": 1.41}, "Co-rich": {"r²SCAN": 1.23, "PBEsol": 1.51, "RPBE": 1.31, "optB86b-vdW": 1.41}, "Si-rich": {"r²SCAN": 0.0, "PBEsol": -0.23, "RPBE": 0.07, "optB86b-vdW": 0.07}}, "agreement": "r²SCAN, PBEsol, RPBE and optB86b-vdW put its value against pure Co from 1.23 to 1.51 eV, a spread of 23% of r²SCAN's value.", "in r²SCAN": {"guest's nearest atoms' distances, Å": {"Si": [2.32, 2.32, 2.32, 2.32, 2.32, 2.32, 2.33, 2.33]}, "guest's Bader charge, e": 1.42, "guest's Bader volume, Å³": 2.4, "guest's moment, μB": 0.0, "relaxation volume, Å³": -0.6, "those distances in the perfect crystal, Å": {"Si": [2.3, 2.3, 2.3, 2.3, 2.3, 2.3, 2.3, 2.3]}, "guest's distance from the site, Å": 0.0, "largest move of a host atom, Å": 0.03, "strain energy of the fixed cell, eV": 0.0, "atoms around the guest (x y z from it, Å)": "Si -1.34 1.34 -1.34; Si 1.34 1.34 -1.34; Si 1.34 -1.34 -1.34; Si 1.34 -1.34 1.34; Si -1.34 -1.34 1.34; Si -1.34 1.34 1.34; Si -1.34 -1.34 -1.34; Si 1.34 1.34 1.34"}}, "on the Si site": {"solution energy, eV": {"against pure Si": {"r²SCAN": 1.16, "PBEsol": 1.21, "RPBE": 0.93, "optB86b-vdW": 0.94}, "Co-rich": {"r²SCAN": 0.54, "PBEsol": 0.34, "RPBE": 0.31, "optB86b-vdW": 0.27}, "Si-rich": {"r²SCAN": 1.16, "PBEsol": 1.21, "RPBE": 0.93, "optB86b-vdW": 0.94}}, "agreement": "r²SCAN, PBEsol, RPBE and optB86b-vdW put its value against pure Si from 0.93 to 1.21 eV, a spread of 24% of r²SCAN's value.", "in r²SCAN": {"guest's nearest atoms' distances, Å": {"Co": [2.31, 2.31, 2.31, 2.31], "Si": [2.62, 2.62, 2.62, 2.63, 2.63, 2.63]}, "guest's Bader charge, e": 1.55, "guest's Bader volume, Å³": 2.5, "guest's moment, μB": 0.0, "relaxation volume, Å³": -1.8, "those distances in the perfect crystal, Å": {"Co": [2.3, 2.3, 2.3, 2.3], "Si": [2.66, 2.66, 2.66, 2.66, 2.66, 2.66]}, "guest's distance from the site, Å": 0.0, "largest move of a host atom, Å": 0.03, "strain energy of the fixed cell, eV": 0.0, "atoms around the guest (x y z from it, Å)": "Co -1.33 -1.33 -1.33; Co 1.34 -1.33 1.34; Co 1.34 1.34 -1.33; Co -1.33 1.34 1.34; Si 0.00 0.00 -2.62; Si 0.00 -2.62 0.00; Si -2.62 0.00 0.00; Si 2.63 0.00 0.00; Si 0.00 0.00 2.63; Si 0.00 2.63 0.00"}}, "added, as an interstitial": {"solution energy, eV": {"r²SCAN": 0.66, "PBEsol": 0.54, "RPBE": 0.65, "optB86b-vdW": 0.72}, "agreement": "r²SCAN, PBEsol, RPBE and optB86b-vdW put it from 0.54 to 0.72 eV, a spread of 27% of r²SCAN's value.", "in r²SCAN": {"form": "The guest lies off the sites, 2.3 Å from the nearest.", "guest's nearest atoms' distances, Å": {"Si": [2.4, 2.4, 2.4, 2.4, 2.4, 2.41, 2.41, 2.41], "Co": [2.59, 2.59, 2.59, 2.59, 2.6, 2.6]}, "guest's Bader charge, e": 1.66, "guest's Bader volume, Å³": 1.8, "guest's moment, μB": 0.0, "relaxation volume, Å³": 2.7, "atoms around the guest (x y z from it, Å)": "Si -1.38 -1.39 -1.38; Si -1.39 1.38 -1.39; Si 1.39 1.38 1.39; Si 1.39 1.39 -1.38; Si -1.38 1.39 1.39; Si 1.39 -1.39 -1.39; Si -1.39 -1.39 1.39; Si 1.39 -1.39 1.39; Co 0.00 0.00 -2.59; Co -2.59 0.00 0.00; Co 0.00 2.59 0.00; Co 0.00 -2.59 0.00; Co 2.60 0.00 0.00; Co 0.00 0.00 2.60", "strain energy of the fixed cell, eV": 0.0}}}, "compared": {"Co-rich": {"lowest of these sites": {"r²SCAN": "Si site", "PBEsol": "Si site", "RPBE": "Si site", "optB86b-vdW": "Si site"}, "each route's highest saddle over the guest on its lowest site, eV": {"as an interstitial": {"r²SCAN": 2.57, "PBEsol": 2.54, "RPBE": 2.45, "optB86b-vdW": 2.61}, "by Si vacancies": {"r²SCAN": 3.38, "PBEsol": 3.2, "RPBE": 2.78, "optB86b-vdW": 2.99}}, "lowest of these routes": {"r²SCAN": "as an interstitial", "PBEsol": "as an interstitial", "RPBE": "as an interstitial", "optB86b-vdW": "as an interstitial"}}, "Si-rich": {"lowest of these sites": {"r²SCAN": "Co site", "PBEsol": "Co site", "RPBE": "Co site", "optB86b-vdW": "Co site"}, "each route's highest saddle over the guest on its lowest site, eV": {"as an interstitial": {"r²SCAN": 3.11, "PBEsol": 3.11, "RPBE": 2.69, "optB86b-vdW": 2.81}, "by Si vacancies": {"r²SCAN": 5.15, "PBEsol": 5.51, "RPBE": 4.26, "optB86b-vdW": 4.53}}, "lowest of these routes": {"r²SCAN": "as an interstitial", "PBEsol": "as an interstitial", "RPBE": "as an interstitial", "optB86b-vdW": "as an interstitial"}}}, "notes_on_the_results": {"doubts": ["The route by Si vacancies has doubts, which its own record lists."]}, "run_times": ["r²SCAN relaxation of the perfect supercell, in our DFT code (192 atoms): 121 s on 16 vCPUs (AMD EPYC).", "r²SCAN single points at the full cutoff, on the fine mesh with a search for lower electronic states, and on the coarse mesh, in our DFT code (192 atoms): 898 s on 32 vCPUs (AMD EPYC).", "single points in PBEsol, RPBE, optB86b-vdW, in our DFT code (192 atoms): 211 s on 8 vCPUs (AMD EPYC).", "relaxations of a reference crystal or molecule in each functional, in our DFT code, 8 runs (2 to 8 atoms): 6 to 29 s each on 8 vCPUs (AMD EPYC).", "a search for single sites' forms with the learned potential PET-OMat-S 1.0, which only proposes structures, 2 runs (192 atoms): 112 to 120 s each on 4 vCPUs (AMD EPYC).", "r²SCAN relaxations of one site, in our DFT code, 2 runs (192 atoms): 115 to 146 s each on 8 vCPUs (AMD EPYC 9755).", "r²SCAN single points at the full cutoff, on the fine mesh with a search for lower electronic states, and on the coarse mesh, in our DFT code, 5 runs (192 to 193 atoms): 62 to 72 s each on one H100.", "single points in PBEsol, RPBE, optB86b-vdW, in our DFT code, 3 runs (192 to 193 atoms): 13 to 29 s each on one H100.", "a search for forms and paths with the learned potential PET-OMat-S 1.0, which only proposes structures, 2 runs (193 atoms): 2,808 to 4,683 s each on 8 vCPUs (AMD EPYC).", "a stretch of the search for the lowest path, which is many r²SCAN relaxations and elastic bands, in our DFT code (193 atoms): 190 s on one H100."]}